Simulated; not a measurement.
{"what": "the O 1s XPS line, atom by atom", "series": ["the O 1s line in this stack, by the atom's bonds and depth, with typical atoms of the commonest and the most unlike bondings", "the O 1s line of a film, from that of the amorphous La₂O₃ beside it, by the film", "the O 1s line of O in each bonding at an interface, from that of the amorphous La₂O₃ there, by the stack"], "stack": "amorphous La₂O₃ on amorphous SiO₂", "model": "The clean cell has 195 atoms and is 11.0 × 11.0 Å in the plane. It repeats 13 Å of amorphous La₂O₃ and 13 Å of amorphous SiO₂, with no vacuum. The periodic stack has 13 Å of amorphous La₂O₃ and 13 Å of amorphous SiO₂, with two abrupt interfaces and no hydrogen. Both glasses were melted and quenched together, with walls to keep their cations from mixing, on the learned potential NEP89, and then annealed on the learned potential PET-MAD, while a restraint kept the layers from polarising along the normal. This one was chosen from 8 that r²SCAN relaxed, by their energies, gaps, built-in fields and odd coordinations. r²SCAN aged it by keeping whichever of 280 local disturbances lowered it, and relaxed its atoms and its period at a fixed area. It is one model of many possible local structures.", "method": "XPS binding energies by ΔSCF in VASP 6.6.1, with plane waves to 420 eV and PAW potentials, in the screened hybrid HSE06, the meta-GGA r²SCAN and the GGA PBEsol, each self-consistent. A binding energy is the total energy with one core electron taken from one atom, less the ground state's, with the atoms held. The valence electrons relax about the hole. The hole is spherical and has no spin, and the other core electrons are frozen, so there are no multiplets, spin–orbit splittings, satellites or widths. The structures were relaxed beforehand in our DFT code's HSE06. The runs have the one k-point (¼, ¼, ¼). The electron leaves the cell, and the hole's periodic images are removed by this study's own solution of Komsa and Pasquarello's model, with the layers' calculated optical permittivities. That leaves a lone hole at its nearest interface, with the thick layer on each side going on for ever, and with any layer of under 8.5 Å between them as it is. No layer has free carriers. The PAW files are La, O and Si_GW. VASP's warning from BRMIX comes once, as a charged cell's run starts from neutral atoms' densities, and is harmless there. Where mixing didn't settle, a run went on by direct minimisation, and any error from FEXCP is that first try's.", "known_errors": "Against measurements, this study's HSE06 values (r²SCAN's at metals) were off on average by 0.32 eV (28.4%) in 55 shifts of atoms at interfaces or defects (with the right sign in 50 of the 51 of 0.3 eV or more), 0.33 eV (12.1%) in 16 shifts between layers (with the right sign in 16 of the 16 of 0.3 eV or more) and 0.42 eV (42% of a typical shift of 1 eV) in 38 lines counted from another element's or from a metal's Fermi level. Our marks are 25% with nine right signs in ten for each of the first two groups, and 0.5 eV for the third. By those, the first misses. Without GeO₂'s values, whose miss led us to change Ge's PAW file, the first group was 0.29 eV (26.6%) off, and the first misses. 49 more measured values have no calculated one. A measured peak's assignment to a bonding is itself often inferred, and some were measured on another shell, as Ga's and Ge's 3d. Of the shifts in the first two groups, O's 12 were 0.50 eV (32.1%) off. As a test of the frozen core, HSE06's shifts between gas molecules were set against all-electron ΔSCF in PySCF: O 1s was, on average over 15 shifts, 0.02 eV (1%) off. In r²SCAN, a cell of twice the area moved six shifts in three clean stacks by up to 0.04 eV (4% of a shift of 1 eV), and a 4 × 4 mesh of k-points by up to 0.01. A shift between two layers includes this model's interface dipole. Its error can only be judged from the band offsets, which have the functional's own error too.", "notes": ["No hole was made on La, as in tests that pulled its empty 4f shell under the filled levels, and didn't converge."], "conventions": "A shift is positive where the binding energy is higher, and counts from a layer's mean line in the clean stack: O 1s from that of the amorphous La₂O₃. A mean line is that of the layer's regular inner atoms, with their mean initial state and the mean screening of up to three of them. A shift's initial-state part is that of the core's Kohn–Sham level in the ground state, and its final-state part is the rest, which comes from how the hole is screened. Each binding energy is calculated as a difference from the same line in a gas, and put on an absolute scale by the measured O 1s at 539.9 eV in H₂O (as given in Huang, J. Chem. Theory Comput., 20, 7990, 2024). A shift uses no measured value. The valence edge of amorphous La₂O₃ is its bulk's, at the layer's middle in the clean stack, in each functional's own bands, and a crystal's includes spin–orbit coupling. Its distance from this cell's last filled level is our DFT code's, with r²SCAN's for PBEsol. A measurement from the Fermi level is higher by that level's height over the edge. An IAO charge is an atom's charge in our DFT code's intrinsic atomic orbitals, in HSE06, without the hole. Atoms keep their numbers in the clean stack. A depth counts from the plane that divides two layers, which an interface's own atoms can lie on either side of. Interface 1 is amorphous La₂O₃ under amorphous SiO₂. Interface 2 is amorphous La₂O₃ over amorphous SiO₂.", "mean_lines": [{"line": "O 1s", "layer": "amorphous La₂O₃", "inner_atoms": 25, "of_which_a_hole_counts_in_the_mean": 3, "shift_eV": "the zero", "O 1s binding energy from the valence edge of amorphous La₂O₃, eV": {"HSE06": 526.63, "r²SCAN": 527.31, "PBEsol": 527.75}, "standard_deviation_of_their_initial_state_shifts_in_PBEsol_eV": 0.16, "slope_of_the_layer's_initial_state_shifts_along_z_in_PBEsol_eV_per_nm": 0.21, "part of the line that is screening by the other layers, in the continuum model, eV": 0.05}, {"line": "O 1s", "layer": "amorphous SiO₂", "inner_atoms": 34, "of_which_a_hole_counts_in_the_mean": 3, "shift_eV": {"HSE06": 4.14, "r²SCAN": 4.1, "PBEsol": 3.84}, "O 1s binding energy from the valence edge of amorphous La₂O₃, eV": {"HSE06": 530.77, "r²SCAN": 531.42, "PBEsol": 531.59}, "standard_deviation_of_their_initial_state_shifts_in_PBEsol_eV": 0.13, "slope_of_the_layer's_initial_state_shifts_along_z_in_PBEsol_eV_per_nm": -0.12, "part of the line that is screening by the other layers, in the continuum model, eV": -0.09}], "atoms_with_a_hole": [{"atom": "O158", "place": "6.1 Å into the amorphous La₂O₃ from interface 1", "bonds_angstrom": {"La18": 2.31, "La35": 2.495, "La20": 2.547, "La31": 2.611}, "iao_charge": -0.74, "O 1s shift, eV": {"HSE06": 0.24, "r²SCAN": 0.22, "PBEsol": 0.21}, "parts_of_PBEsol's_shift_eV": {"initial_state": 0.2, "final_state": 0.01}}, {"atom": "O168", "place": "5.3 Å into the amorphous La₂O₃ from interface 1", "bonds_angstrom": {"La12": 2.315, "La3": 2.448, "La11": 2.587, "La8": 2.963}, "iao_charge": -0.77, "O 1s shift, eV": {"HSE06": -0.16, "r²SCAN": -0.16, "PBEsol": -0.16}, "parts_of_PBEsol's_shift_eV": {"initial_state": -0.09, "final_state": -0.07}}, {"atom": "O62", "place": "2.4 Å into the amorphous La₂O₃ from interface 1", "bonds_angstrom": {"La15": 2.285, "La12": 2.543, "La24": 2.626}, "bond_angles_degrees": [102, 106, 137], "iao_charge": -0.8, "O 1s shift, eV": {"HSE06": 0.01, "r²SCAN": 0.02, "PBEsol": -0.03}, "parts_of_PBEsol's_shift_eV": {"initial_state": 0.01, "final_state": -0.04}}, {"atom": "O187", "place": "0.3 Å into the amorphous La₂O₃ from interface 1", "bonds_angstrom": {"Si106": 1.621, "La15": 2.515, "La24": 2.664, "La7": 2.871}, "iao_charge": -0.88, "O 1s shift, eV": {"HSE06": 2.2, "r²SCAN": 2.13, "PBEsol": 1.96}, "parts_of_PBEsol's_shift_eV": {"initial_state": 0.9, "final_state": 1.06}}, {"atom": "O180", "place": "0.5 Å into the amorphous SiO₂ from interface 1", "bonds_angstrom": {"Si107": 1.642, "Si94": 1.656, "La5": 2.781}, "bond_angles_degrees": [98, 108, 136], "iao_charge": -0.9, "O 1s shift, eV": {"HSE06": 3.7, "r²SCAN": 3.64, "PBEsol": 3.39}, "parts_of_PBEsol's_shift_eV": {"initial_state": 1.75, "final_state": 1.64}}, {"atom": "O60", "place": "2.5 Å into the amorphous SiO₂ from interface 1", "bonds_angstrom": {"Si99": 1.666, "Si124": 1.674, "La36": 2.761}, "bond_angles_degrees": [116, 121, 122], "iao_charge": -0.89, "O 1s shift, eV": {"HSE06": 4.36, "r²SCAN": 4.29, "PBEsol": 4.0}, "parts_of_PBEsol's_shift_eV": {"initial_state": 2.25, "final_state": 1.75}}, {"atom": "O133", "place": "5.6 Å into the amorphous SiO₂ from interface 1", "bonds_angstrom": {"Si111": 1.595, "Si96": 1.602}, "bond_angles_degrees": [148], "iao_charge": -0.91, "O 1s shift, eV": {"HSE06": 4.28, "r²SCAN": 4.25, "PBEsol": 3.99}, "parts_of_PBEsol's_shift_eV": {"initial_state": 1.75, "final_state": 2.24}}, {"atom": "O44", "place": "6.2 Å into the amorphous SiO₂ from interface 1", "bonds_angstrom": {"Si119": 1.625, "Si96": 1.636}, "bond_angles_degrees": [124], "iao_charge": -0.92, "O 1s shift, eV": {"HSE06": 4.15, "r²SCAN": 4.11, "PBEsol": 3.84}, "parts_of_PBEsol's_shift_eV": {"initial_state": 1.72, "final_state": 2.12}}, {"atom": "O152", "place": "6.4 Å into the amorphous SiO₂ from interface 1", "bonds_angstrom": {"Si119": 1.594, "Si116": 1.604}, "bond_angles_degrees": [147], "iao_charge": -0.94, "O 1s shift, eV": {"HSE06": 3.88, "r²SCAN": 3.85, "PBEsol": 3.59}, "parts_of_PBEsol's_shift_eV": {"initial_state": 1.42, "final_state": 2.17}}, {"atom": "O174", "place": "1.4 Å into the amorphous SiO₂ from interface 2", "bonds_angstrom": {"Si91": 1.631, "Si108": 1.682, "La30": 2.796}, "bond_angles_degrees": [81, 90, 138], "iao_charge": -0.9, "O 1s shift, eV": {"HSE06": 3.11, "r²SCAN": 3.06, "PBEsol": 2.83}, "parts_of_PBEsol's_shift_eV": {"initial_state": 1.25, "final_state": 1.58}}, {"atom": "O57", "place": "1.3 Å into the amorphous SiO₂ from interface 2", "bonds_angstrom": {"Si112": 1.571, "La30": 2.34}, "bond_angles_degrees": [120], "iao_charge": -0.9, "O 1s shift, eV": {"HSE06": 0.85, "r²SCAN": 0.86, "PBEsol": 0.72}, "parts_of_PBEsol's_shift_eV": {"initial_state": -0.49, "final_state": 1.21}}, {"atom": "O159", "place": "1.2 Å into the amorphous SiO₂ from interface 2", "bonds_angstrom": {"Si98": 1.631, "Si112": 1.713, "La21": 2.845, "La32": 3.127}, "iao_charge": -0.9, "O 1s shift, eV": {"HSE06": 3.59, "r²SCAN": 3.55, "PBEsol": 3.27}, "parts_of_PBEsol's_shift_eV": {"initial_state": 1.71, "final_state": 1.56}}, {"atom": "O49", "place": "1.0 Å into the amorphous SiO₂ from interface 2", "bonds_angstrom": {"Si115": 1.629, "Si114": 1.634}, "bond_angles_degrees": [155], "iao_charge": -0.93, "O 1s shift, eV": {"HSE06": 3.57, "r²SCAN": 3.54, "PBEsol": 3.24}, "parts_of_PBEsol's_shift_eV": {"initial_state": 1.52, "final_state": 1.72}}, {"atom": "O170", "place": "0.6 Å into the amorphous La₂O₃ from interface 2", "bonds_angstrom": {"Si122": 1.607, "La21": 2.586, "La29": 2.632}, "bond_angles_degrees": [89, 113, 141], "iao_charge": -0.9, "O 1s shift, eV": {"HSE06": 1.69, "r²SCAN": 1.65, "PBEsol": 1.45}, "parts_of_PBEsol's_shift_eV": {"initial_state": 0.52, "final_state": 0.93}}, {"atom": "O193", "place": "1.6 Å into the amorphous La₂O₃ from interface 2", "bonds_angstrom": {"La9": 2.233, "La2": 2.42, "La33": 2.565, "La26": 2.731}, "iao_charge": -0.72, "O 1s shift, eV": {"HSE06": 0.47, "r²SCAN": 0.46, "PBEsol": 0.42}, "parts_of_PBEsol's_shift_eV": {"initial_state": 0.26, "final_state": 0.16}}, {"atom": "O58", "place": "4.4 Å into the amorphous La₂O₃ from interface 2", "bonds_angstrom": {"La29": 2.345, "La18": 2.486, "La22": 2.518, "La11": 2.803, "La33": 2.965}, "iao_charge": -0.74, "O 1s shift, eV": {"HSE06": 0.18, "r²SCAN": 0.16, "PBEsol": 0.15}, "parts_of_PBEsol's_shift_eV": {"initial_state": 0.18, "final_state": -0.03}}, {"atom": "O79", "place": "5.6 Å into the amorphous La₂O₃ from interface 2", "bonds_angstrom": {"La23": 2.346, "La35": 2.348, "La27": 2.441, "La14": 2.647}, "iao_charge": -0.71, "O 1s shift, eV": {"HSE06": -0.01, "r²SCAN": 0.0, "PBEsol": 0.01}, "parts_of_PBEsol's_shift_eV": {"initial_state": -0.04, "final_state": 0.05}}, {"atom": "O73", "place": "5.7 Å into the amorphous La₂O₃ from interface 2", "bonds_angstrom": {"La11": 2.282, "La23": 2.308, "La33": 2.313}, "bond_angles_degrees": [99, 111, 122], "iao_charge": -0.68, "O 1s shift, eV": {"HSE06": -0.37, "r²SCAN": -0.34, "PBEsol": -0.32}, "parts_of_PBEsol's_shift_eV": {"initial_state": -0.4, "final_state": 0.08}}], "agreement_of_the_functionals_on_those_shifts": {"margin": 0.1, "all methods": {"on_each_atom's_sign": {"agree": 16, "disagree": 0, "too_close_to_tell": 2}, "on_each_pair's_order": {"agree": 147, "disagree": 0, "too_close_to_tell": 6}}, "r²SCAN against HSE06": {"on_each_atom's_sign": {"agree": 16, "disagree": 0, "too_close_to_tell": 2}, "on_each_pair's_order": {"agree": 147, "disagree": 0, "too_close_to_tell": 6}, "mean_difference": -0.025, "mean_absolute_difference_as_percent_of_the_mean_size": 1.5, "mean_absolute_difference_in_changes_between_atoms_as_percent_of_their_mean_size": 1.6}, "PBEsol against HSE06": {"on_each_atom's_sign": {"agree": 16, "disagree": 0, "too_close_to_tell": 2}, "on_each_pair's_order": {"agree": 149, "disagree": 0, "too_close_to_tell": 4}, "mean_difference": -0.177, "mean_absolute_difference_as_percent_of_the_mean_size": 9.0, "mean_absolute_difference_in_changes_between_atoms_as_percent_of_their_mean_size": 7.9}}, "PBEsol's initial-state shifts of all the O atoms, with no hole": [{"layer": "amorphous La₂O₃", "bonded_to": "three La", "atoms": 6, "mean_eV": -0.13, "range_eV": [-0.4, 0.01]}, {"layer": "amorphous La₂O₃", "bonded_to": "four La", "atoms": 34, "mean_eV": 0.04, "range_eV": [-0.26, 0.43]}, {"layer": "amorphous La₂O₃", "bonded_to": "five La", "atoms": 2, "mean_eV": -0.02, "range_eV": [-0.22, 0.18]}, {"layer": "amorphous SiO₂", "bonded_to": "three La and one Si", "atoms": 7, "mean_eV": 0.76, "range_eV": [0.61, 0.9]}, {"layer": "amorphous SiO₂", "bonded_to": "two La and one Si", "atoms": 16, "mean_eV": 0.49, "range_eV": [-0.11, 0.97]}, {"layer": "amorphous SiO₂", "bonded_to": "two La and two Si", "atoms": 1, "mean_eV": 1.71}, {"layer": "amorphous SiO₂", "bonded_to": "one La and one Si", "atoms": 1, "mean_eV": -0.49}, {"layer": "amorphous SiO₂", "bonded_to": "two Si and one La", "atoms": 5, "mean_eV": 1.73, "range_eV": [1.25, 2.25]}, {"layer": "amorphous SiO₂", "bonded_to": "two Si", "atoms": 52, "mean_eV": 1.63, "range_eV": [1.2, 2.03]}], "median minutes for one hole on 32 CPUs, with each functional starting from the last one's orbitals": {"PBEsol": 6.9, "r²SCAN": 8.7, "HSE06": 28.4}, "run_times": ["single points of the ground state in VASP, in PBEsol, then r²SCAN, then HSE06 (195 atoms): 3,444 s on 32 vCPUs (AMD EPYC).", "single points with a core hole in VASP, in PBEsol, then r²SCAN, then HSE06, 18 runs (195 atoms): 1,567 to 4,778 s each on 32 vCPUs (AMD EPYC, Intel Xeon)."]}